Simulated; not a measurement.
{"step": "Rh(acac)(cod)* → Rh(cyclo[CH2CH2CHCHCH2CHCHCH])(acac)* + H*", "covered_by": "acac*, 1 in the cell, or 0.6 a nm²", "abbreviations": {"acac": "acetylacetonate, C5H7O2", "cod": "1,5-cyclooctadiene, C8H12"}, "face": "Rh(111)", "about": "Part of a network of reactions for the thermal atomic layer deposition of Rh on itself. The slab was cut from the crystal at rev-vdW-DF2's lattice (a = 3.811 Å), and is 6.6 Å thick, with its lowest 50% of atoms held. In rev-vdW-DF2's tests of this slab with Cl, CO and an adatom, a finer k-mesh than the energies' moved an energy of adsorption by up to 0.01 eV (0.6%), a wider cell (where the site was the same) by 0.04 eV (2.1%), and more held layers by 0.06 eV (3.0%), where the percentages are of those energies' mean size. The clean slab has no moment in rev-vdW-DF2, but r²SCAN+rVV10 has a magnetic state that is 3 meV an atom lower, which isn't used.", "method": "Plane-wave PAW DFT in our DFT code. rev-vdW-DF2 made the structures and vibrations, from starts that learned potentials proposed, and r²SCAN+rVV10, optB88-vdW and RPBE are single points on those structures. optB88-vdW is close kin to rev-vdW-DF2, so their agreement shows little. RPBE has no dispersion, so it binds large fragments too weakly, to the slab and to each other. A star marks what is adsorbed. Energies are electronic, with no zero-point energy unless they say so. PET-MAD ran with D3 dispersion. The slab is Rh100, with its lowest 50 atoms held, in a cell of 1.57 nm² by 25 Å, with a dipole correction. Its k-mesh is 2×2 shifted for structures and 3×3 for energies, which are extrapolated from a Gaussian smearing of 0.2 eV. Each energy had a search for lower electronic states. rev-vdW-DF2's also tested for a magnet, and the other methods have spin only where it found one. In a bond or a structure the slab's atoms are marked (s) and the layer's (l), and z is from the slab's highest atom under the layer alone. Atoms count as bonded within 1.22 times the sum of their covalent radii plus 0.1 Å, and hollows of different stacking aren't told apart. Wavenumbers are with the slab held still, so by the reduced mass the stretch of a bond to one of its atoms is too low, by up to about half where that atom is much the lighter. The layer is held still too, so the stretch of a heavy atom's bond to one of its light atoms can be several times too low. The layer's copies are spectators, and whatever the equation names is added to them. Every structure has that same count, which stay whole on the slab but are arranged anew, and its energy is taken against the layer alone, as its own search arranged it, which needn't be the lowest way. What is added can squeeze the spectators into the rest of a small cell, which can cost more than on a wide face at this coverage. Only a metal atom that is added, bare or in a complex, may bond to spectators, and not if one of its ligands is their like. Any other bond to one counts as another species, and so as another step. Whether such a layer would form, or last at a process's temperature, isn't tested here. Each reactant and product is at its lowest found, in a cell of its own with the whole layer. But Rh(acac)(cod)* was sought by landing the free molecule, so a lower form may lie behind a barrier. A path may pass through such a form, and the values still count from the given one.", "the_layer_alone_in_rev-vdW-DF2": {"copies_by_their_bonds": {"C to 1 Rh (×3); O to 1 Rh; O to 2 Rh": 1}}, "search": "The learned potential PET-MAD began 18 scans and 40 guesses with the bonds half made, tried tops in 112 further arrangements of the spectators, and refined the lowest. DFT tried 3 of its lowest paths, and a lower one may exist. Moves between sites, of the spectators too, are taken to be faster than the step.", "known_errors": ["Against 15 barriers of small molecules on Ru, Rh, Ir and NiAl, derived from measurements (three are those of functionals that match molecular beams, one of them RPBE), the mean absolute error was 0.41 eV (46% of the mean size) in rev-vdW-DF2, 0.50 (55%) in r²SCAN+rVV10, 0.35 (39%) in optB88-vdW and 0.16 (18%) in RPBE. On average rev-vdW-DF2 put the 7 from the gas 0.56 eV (77%) too low, the 5 splittings on the surface 0.29 eV (31%) too low and the 3 recombinations 0.28 eV (22%) too high. In rev-vdW-DF2, 29 differences between them of over 0.2 eV (0.87 on average) were 58% off, and 86% had the right sign. So rev-vdW-DF2 missed our pass mark (0.2 eV and 25%, with differences under 50% off and 85% right in sign). RPBE met it. Trends between faces are barely tested. No measured case had a halogen, a precursor or a large ligand, or was on Mo or a silicide.", "In all 26 whole reactions that were checked against tabulated enthalpies (of metal halides, carbonyls and RuO₄), all four methods put the way from the gaseous precursor to the film too far uphill, by a mean 1.6 to 1.9 eV a molecule (47% to 57% of the mean size). Their spread doesn't show this error, and how it's shared among the steps is unknown.", "That check is of clean faces. Among spectators only two values were checked, water's binding among O on Ru and CO's barrier to burning among O on Rh (with 0.44 of a layer, against the measured 0.5), and the mean absolute error was 0.18 eV (20% of the mean size) in rev-vdW-DF2, 0.33 (37%) in r²SCAN+rVV10, 0.18 (21%) in optB88-vdW and 0.27 (30%) in RPBE. These are too few for a pass.", "A lower arrangement may exist. A fragment that is no step's reactant has seldom had such a start.", "Of 161 random states and tops on covered faces, a search twice as long from another seed found one lower by over 0.1 eV for 29 (18%), by 1.12 eV at most, and only a higher one for 25. It found one for 1 of the 2 that had none.", "In 14 random cases with no spin in the narrower cells, VASP's r²SCAN+rVV10 gave the saddles' heights over their two ends within 0.008 eV of this program's on average (1.0% of their mean size), and 0.04 eV at worst."], "outcome": "The top is a saddle that was converged on DFT's forces, with a negative curvature along its mode. DFT relaxations from its two sides gave the structures before and after it. Those could stop at 0.05 eV/Å, so either may be a shelf and no true minimum.", "top_above_the_reactants_eV": {"covered": {"rev-vdW-DF2": 0.7, "r²SCAN+rVV10": 0.72, "optB88-vdW": 0.74, "RPBE": 0.95, "range": "0.25 eV, 32% of their mean size (0.04 eV without RPBE)"}, "clean": {"rev-vdW-DF2": 0.74, "r²SCAN+rVV10": 0.71, "optB88-vdW": 0.89, "RPBE": 1.06}}, "top_above_the_free_molecule_eV": {"covered": {"rev-vdW-DF2": -1.96, "r²SCAN+rVV10": -2.62, "optB88-vdW": -2.01, "RPBE": 1.63, "range": "4.25 eV, 207% of their mean size (0.66 eV without RPBE)", "signs": "differ, but only by RPBE's"}, "clean": {"rev-vdW-DF2": -1.95, "r²SCAN+rVV10": -2.67, "optB88-vdW": -1.85, "RPBE": 1.56}}, "rise_of_the_top_from_the_clean_face_eV": {"rev-vdW-DF2": -0.01, "r²SCAN+rVV10": 0.04, "optB88-vdW": -0.16, "RPBE": 0.07, "range": "0.23 eV, of values near zero (0.20 eV without RPBE)", "signs": "differ"}, "entrance": "PET-MAD pressed the molecule through the layer onto the slab and lifted it off in several ways, and DFT relaxed only the highest point of the lowest one or two, with the height of its centre held and springs that keep its bonds from stretching far, which can raise it. A point whose layer then moved by over 0.8 Å is passed over, so the easiest way in may be lower. It lay 5.6 Å from the slab, and at -0.19 eV against the free molecule in rev-vdW-DF2. So no clear barrier over the gas was seen, but the potential may hide one further in.", "rates": {"about": "By transition-state theory, at kT/h over the highest in free energy of the top and the two sides, with no tunnelling, diffusion or count of equivalent paths. Where two fragments meet, a constant is per site, and is to be multiplied by both coverages. The adsorbate's atoms vibrate harmonically on a rigid slab, with imaginary modes and those under 50 cm⁻¹ raised to that, which understates the entropy of what is loosely bound. They leave out the layer's own vibrations and the entropy of its arrangements. The products apart have no energy here, so no rise to them is counted.", "°C": [200, 300, 400], "forward": {"rev-vdW-DF2_zero_point_change_to_the_top_eV": -0.12, "rev-vdW-DF2_prefactor_over_the_top_at_300_°C_per_s": "1.2e+13", "log10_rate_constant_per_s": {"rev-vdW-DF2": [6.9, 8.0, 8.8], "r²SCAN+rVV10": [6.6, 7.8, 8.6], "optB88-vdW": [6.3, 7.6, 8.4], "RPBE": [4.2, 5.8, 6.9], "range": [2.7, 2.2, 1.9], "range_without_RPBE": [0.6, 0.4, 0.4]}}, "from_the_gas": {"about": "Of an ideal gas that is trapped at every collision, and then either leaves or takes this step, on 15 sites a nm². It assumes a free way to where the path begins, which may be a ready hole in the layer, so the real chance may be orders of magnitude lower.", "collisions_per_site_and_s_at_10_Pa": [4600.0, 4200.0, 3800.0], "log10_chance_per_collision_if_the_way_in_is_free": {"rev-vdW-DF2": [0.0, 0.0, 0.0], "r²SCAN+rVV10": [0.0, 0.0, 0.0], "optB88-vdW": [0.0, 0.0, 0.0], "RPBE": [-23.1, -20.2, -18.2], "range": [23.1, 20.2, 18.2], "range_without_RPBE": [0.0, 0.0, 0.0]}}}, "in_rev-vdW-DF2": {"apart": {"Rh(acac)(cod)*": "Rh to 2 Rh; C to 1 Rh (×3); O to 1 Rh (×2)"}, "along_the_path": {"before": {"eV_against_the_top_on_the_structures_mesh": -0.41, "parting_C20–H21_Å": 1.1, "bonded": "Rh to 3 Rh; C to 1 Rh (×4); O to 1 Rh; H to 1 Rh"}, "top": {"eV_against_the_top_on_the_structures_mesh": 0.0, "parting_C20–H21_Å": 1.18, "bonded": "Rh to 3 Rh; C to 1 Rh (×4); O to 1 Rh; H to 1 Rh"}, "after": {"eV_against_the_top_on_the_structures_mesh": -0.57, "parting_C20–H21_Å": 2.24, "bonded": "Rh to 3 Rh; C to 1 Rh (×4); O to 1 Rh; H to 3 Rh"}}, "at_the_top": {"bonds_to_the_slab_Å": {"Rh1–Rh(s)": [2.56, 2.61, 2.91], "C6–Rh(s)": [2.27], "O7–Rh(s)": [2.14], "C8–Rh(s)": [2.2], "C18–Rh(s)": [2.12], "C20–Rh(s)": [2.47], "H21–Rh(s)": [2.0]}, "own_bonds_Å": {"C2–C6": 1.51, "Rh1–O7": 2.26, "C6–O7": 1.34, "C6–C8": 1.45, "C8–C10": 1.46, "C10–C11": 1.51, "Rh1–O15": 2.19, "C10–O15": 1.26, "Rh1–C16": 2.07, "C16–C18": 1.5, "C18–C20": 1.5, "C20–H21": 1.18, "C20–C23": 1.54, "Rh1–C26": 2.15, "C23–C26": 1.51, "Rh1–C28": 2.14, "C26–C28": 1.42, "C28–C30": 1.52, "C16–C33": 1.55, "C30–C33": 1.53}, "bader_charge_e": -0.21, "bader_charges_e": {"Rh1": 0.56, "C2": 0.01, "C6": 0.56, "O7": -1.03, "C8": -0.11, "C10": 0.83, "C11": -0.0, "O15": -1.1, "C16": -0.11, "C18": -0.09, "C20": -0.04, "C23": 0.04, "C26": -0.07, "C28": -0.09, "C30": 0.05, "C33": 0.05}, "work_function_eV": {"the_layer_alone": 4.95, "with_it": 4.02}, "wavenumbers_cm-1": "249i 55 65 76 93 106 111 119 134 139 141 151 167 198 219 226 231 241 247 265 298 319 354 375 389 399 429 484 488 492 528 572 589 617 636 684 729 752 792 800 809 823 842 850 888 917 927 938 950 964 979 985 986 997 1008 1040 1086 1113 1127 1134 1158 1172 1178 1202 1212 1250 1262 1265 1280 1285 1317 1321 1334 1338 1341 1375 1380 1388 1400 1404 1415 1419 1421 1429 1441 1492 2038 2635 2823 2832 2856 2887 2898 2910 2911 2919 2919 2976 2990 2993 2995 3021 3028 3034 3037", "to_the_nearest_spectators_Å": ["H17–O(l) 2.41"], "structure_Å": "Rh1 0.00 0.00 1.97; C2 4.38 0.69 2.71; H3 5.30 0.07 2.70; H4 4.59 1.65 2.19; H5 4.12 0.93 3.75; C6 3.21 -0.03 2.08; O7 2.13 0.75 1.94; C8 3.16 -1.47 2.19; H9 4.10 -1.93 2.50; C10 2.01 -2.28 2.61; C11 2.31 -3.66 3.13; H12 2.42 -3.60 4.23; H13 3.25 -4.07 2.72; H14 1.48 -4.34 2.91; O15 0.83 -1.87 2.76; C16 -1.94 -0.60 2.38; H17 -2.18 -1.57 1.86; C18 -3.02 0.37 2.04; H19 -4.02 -0.10 2.19; C20 -3.04 1.80 2.52; H21 -3.51 2.45 1.65; H22 -3.86 1.93 3.25; C23 -1.76 2.54 2.94; H24 -1.63 3.40 2.26; H25 -1.96 2.99 3.94; C26 -0.43 1.83 3.02; H27 0.42 2.47 2.75; C28 -0.16 0.79 3.95; H29 0.85 0.72 4.37; C30 -1.28 0.12 4.72; H31 -0.91 -0.29 5.67; H32 -2.05 0.87 4.99; C33 -1.91 -1.00 3.88; H34 -2.93 -1.25 4.22; H35 -1.30 -1.91 3.96; Rh(s) 0.89 -1.06 -0.24; Rh(s) -0.45 1.34 -0.17; Rh(s) -1.74 -1.03 -0.12; Rh(s) 3.57 -1.03 0.08; Rh(s) 2.24 1.31 -0.12; Rh(s) -3.16 1.24 0.11; O(l) -3.30 -3.71 1.91"}}, "notes": ["In RPBE the reactant lies above the free molecule at this structure, so barriers and rates from that state mean little there."], "run_times": ["a search for a fragment's layers with the learned potential PET-MAD (226 atoms): 5,466 s on 16 vCPUs (AMD EPYC).", "anneals by molecular dynamics, and relaxations with a learned potential, and not DFT (114 atoms): 126 s on one shared H100.", "relaxations with a learned potential, and not DFT (114 atoms): 2 s on one shared H100.", "rev-vdW-DF2 relaxation of a slab in our DFT code, 5 runs (114 atoms): 169 to 388 s each on 16 vCPUs (AMD EPYC).", "rev-vdW-DF2 single point on a slab in our DFT code, with a search for lower electronic states, 4 runs (114 to 149 atoms): 141 to 1,930 s each on 16 vCPUs (AMD EPYC, Intel Xeon).", "a search for a fragment's poses with the learned potential PET-MAD (135 atoms): 2,110 s on 16 vCPUs (AMD EPYC).", "a search for a step's saddles with the learned potential PET-MAD, 2 runs (135 to 149 atoms): 2,109 to 3,050 s each on 16 vCPUs (AMD EPYC, Intel Xeon).", "a search for a fragment's poses among spectators with the learned potential PET-MAD (149 atoms): 2,274 s on 16 vCPUs (Intel Xeon).", "rev-vdW-DF2 search for a saddle and its ends in our DFT code, with the learned potential PET-MAD choosing the steps (149 atoms): 2,175 s on 16 vCPUs (AMD EPYC).", "r²SCAN+rVV10 single point on a slab in our DFT code, with a search for lower electronic states, 2 runs (114 to 149 atoms): 1,212 to 1,458 s each on 16 vCPUs (Intel Xeon).", "optB88-vdW single point on a slab in our DFT code, with a search for lower electronic states, 2 runs (114 to 149 atoms): 115 to 122 s each on 16 vCPUs (AMD EPYC).", "RPBE single point on a slab in our DFT code, with a search for lower electronic states, 2 runs (114 to 149 atoms): 82 to 119 s each on 16 vCPUs (AMD EPYC, Intel Xeon).", "rev-vdW-DF2 force constants of an adsorbate by finite differences in our DFT code, 6 runs (149 atoms): 1,360 to 2,111 s each on 16 vCPUs (AMD EPYC, Intel Xeon)."]}